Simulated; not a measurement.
{"formula": "PdBi2", "space_group": "C2/m", "property": "surface energy and work function", "of": {"face": "(0 1 0)", "termination": "half a plane of PdBi2, with PdBi2 at 2.15 Å beneath it as cut"}, "method": {"name": "r²SCAN on a slab", "program": "dft", "known_error": "In our r²SCAN tests, work functions were 0.2 eV too low on average and up to 0.7 (37 faces of 16 crystals), and five elements' mean surface energies within 21% of measurement; compounds' are untested."}, "notes": ["The surface stress is rough: in our test on one face of a metal, it went from 0.8 to 1.9 N/m with the mesh and the thickness.", "The cut leaves half of one plane on each side, and a face that ends in a whole plane can have very different values.", "The cut breaks 11.2 Pd–Bi (2.86 Å), 2.8 Pd–Pd (2.88 Å) and 1.4 Bi–Bi (3.33 Å) bonds per nm², for the two new faces together.", "The slab is bare and stoichiometric. A learned potential (PET-OMat) chose its cut and starting positions, from which r²SCAN relaxed it. A reconstruction may have been missed, and no other thickness was tried.", "The values leave out spin–orbit coupling.", "The remaining notes are on the crystal's structure and ground state.", "A real form can lie above another if it is made at high pressure or temperature. DFT can also misrank two forms, as r²SCAN puts rutile above anatase, and hcp Co above bcc."], "structure": {"cell": {"a": 12.878, "b": 4.298, "c": 5.719, "beta": 103.34}, "sites": [["Pd", "4i", 0.2221, 0, 0.33], ["Bi", "4i", 0.1607, 0, 0.8148], ["Bi", "4i", 0.4269, 0, 0.7054]], "relaxed_in": "r²SCAN", "starting_structure": "a measured one from the Crystallography Open Database", "slab": {"atoms": 30, "thickness_A": 10.7, "surface_cell": {"a": 5.72, "b": 12.83, "gamma": 77.6}}}, "values": {"surface_energy_J_per_m2": 0.69, "work_function_eV": 4.22, "tensile_surface_stress_averaged_over_directions_N_per_m": 0.7, "outer_atoms_move_out_from_slab_middle_A": {"Pd": -0.24, "Bi": {"least": -0.12, "greatest": 0.21}}}, "ground_state": {"method": "r²SCAN", "program": "dft", "energy_above_hull_meV_per_atom": 18, "magnetic_order": "none"}, "notes_on_the_results": {"notes": ["Another cut of this face gives 0.65 J/m².", "The remaining notes are on the crystal's structure and ground state.", "The crystal lies 18 meV per atom above another structure of this formula, one from Alexandria in space group Fm-3m."]}, "run_times": {"this_property": ["The learned potential PET-OMat, first guess at the structure, which DFT may not use (6 atoms): 8 s on 4 vCPUs (AMD EPYC).", "The learned potential PET-OMat, screening and relaxations of candidate slabs, 3 runs (at most 112 atoms): from 32 s (1 face) to 99 s (14 faces) on 16 vCPUs, summing to 2.8 min.", "r²SCAN relaxation in a fixed cell (18 atoms, 63 k-points, cell with vacuum, 6 steps): 2.8 min on 4 vCPUs (Intel Xeon Platinum 8488C).", "r²SCAN relaxation in a fixed cell, 3 runs (cell with vacuum): from 33 s (18 atoms, 81 k-points, 6 steps) to 64 s (30 atoms, 21 k-points, 7 steps) on 16 vCPUs (AMD EPYC), summing to 2.6 min.", "r²SCAN single point, 5 runs: from 30 s (18 atoms, 130 k-points, cell with vacuum) to 81 s (30 atoms, 50 k-points, cell with vacuum) on 16 vCPUs, summing to 4.6 min.", "r²SCAN single point, 2 runs (6 atoms): 45 s (1,248 k-points) and 85 s (1,430 k-points) on 4 vCPUs.", "Together these used 3.0 vCPU-hours.", "These runs were for 4 cuts of its faces together."]}}